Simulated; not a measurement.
{"formula": "CaFe2Cl8", "space_group": "C2/c", "property": "refractive index and optical absorption", "method": {"name": "r²SCAN+U+rVV10 by independent particles, moved to HSE06's gap, without excitons, local fields, phonons or spin–orbit coupling", "program": "dft", "known_error": "We have no test on magnets, and in our tests on 54 other crystals with direct gaps over 1.2 eV, it missed the refractive index measured below the gap by 3% on average."}, "notes": ["In a magnet one shift for all transitions is crude, and those within an ion's own shell, which colour many such crystals, are missing. Local fields would lower the index and the absorption most for light polarised perpendicular to its chains.", "The onsets share the error of HSE06's gap. In our tests on 44 magnetic insulators of 3d metals, HSE06 missed the measured gap, mostly an edge of absorption, by 0.7 eV on average, and was usually too wide.", "Coordinates of k are in the reciprocal axes of the conventional cell.", "The remaining notes are on the crystal's structure and ground state.", "In our tests on five chlorides and bromides, the gap in r²SCAN with a U was up to 1.5 eV too narrow.", "r²SCAN+U+rVV10 can choose the wrong magnetic order, or give one to a crystal that really has none."], "caution": "The crystal's structure or ground state is in some doubt; see the notes after the results.", "values": {"refractive_index_at_long_wavelengths": 1.8, "electronic_permittivity": 3.22, "refractive_index_at_589_nm": 1.86, "refractive_index_at_589_nm_by_polarisation": {"at 65° from a": 1.82, "at 22° from c": 1.86, "along b": 1.9}, "birefringence_at_long_wavelengths": 0.058, "birefringence_at_589_nm": 0.077, "abbe_number": 15, "onset_of_direct_absorption_at_1_per_μm_eV": 3.68, "onset_above_band_gap_eV": 0.06, "onset_of_direct_absorption_at_10_per_μm_eV": 3.82, "direct_absorption_at_589_nm_per_μm": 0, "efficiency_of_an_ideal_solar_cell_0.5_μm_thick_by_direct_absorption_percent": 0.6}, "structure": {"cell": {"a": 17.661, "b": 7.603, "c": 12.302, "beta": 133.27}, "sites": [["Ca", "4e", 0, 0.0363, 0.25], ["Fe", "8f", 0.0953, 0.2711, 0.0364], ["Cl", "8f", 0.0681, 0.2318, 0.682], ["Cl", "8f", 0.098, 0.2791, 0.2206], ["Cl", "8f", 0.1648, 0.5067, 0.0403], ["Cl", "8f", 0.1709, 0.028, 0.0453]], "relaxed_in": "r²SCAN+U+rVV10 (U = 2.5 eV on Fe)", "starting_structure": "a calculated one from the Alexandria database"}, "ground_state": {"method": "r²SCAN+U+rVV10", "program": "dft", "energy_above_hull_meV_per_atom": 53, "magnetic_order": "antiferromagnetic"}, "notes_on_the_results": {"notes": ["Every transition is moved up by 0.91 eV, which makes the least direct gap 3.63 eV, as in HSE06. That is also its band gap, to within 0.02 eV.", "The transition across r²SCAN+U+rVV10's least direct gap, at a point near k = (0.17, 0, −0.16), is weak: its Kane energy 2|p|²/m is 0.02 eV, as a mean over polarisations. That is summed over the 2 transitions within about 0.03 eV of the lowest. No transition at that point up to 3.0 eV higher has a mean Kane energy of 1 eV.", "The polarisations' onsets lie close together: their spread, from where one reaches 1 per μm to where all do, is 0.04 eV.", "Up to 11 eV, the mean ε₂, smoothed by 0.1 eV, has peaks of 3.9 at 4.0 eV, 1.6 at 6.1 eV and 2.5 at 7.0 eV.", "The remaining notes are on the crystal's structure and ground state.", "The crystal's relaxation moved far from the starting structure."]}, "run_times": {"this_property": ["HSE06 single point with band energies (22 atoms, 18 k-points, bands at 6 k-points, spin-polarised): 73 s on 32 vCPUs (AMD EPYC).", "r²SCAN+U+rVV10 single point with independent-particle optics (22 atoms, 72 k-points, 36-point k-mesh for the optics, 235 bands, k·p interpolation between the k-points, spin-polarised): 3.5 min on 16 vCPUs (Intel Xeon).", "r²SCAN+U+rVV10 single point with independent-particle optics (22 atoms, 72 k-points, 1 k-point for the optics, 76 empty bands, spin-polarised): 3.1 min on 16 vCPUs (Intel Xeon).", "Together these used 2.4 vCPU-hours."]}}